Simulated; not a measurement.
{"material": "Ni(111) on Ru-ended RuSi(111) (caesium chloride structure)", "family": "metal films on ceramics with which they would react", "design": {"metal": "Ni(111)", "substrate": "RuSi(111):Ru"}, "interface": "Ni(111) on Ru-ended RuSi(111) (caesium chloride structure)", "metal_structure": "fcc", "model": "A clean film on a clean face, at 0 K. It is strained to a common cell with at least six of its atoms to a layer, and never to a smaller one or a multiple of that, even where the two lattices match, so it usually meets the face at many different sites. The work of adhesion is the work to part them, or twice the metal's surface energy if that is less. The contact angle follows from it by the Young–Dupré equation.", "method": "r²SCAN+rVV10 with PAW at 450 eV, in the DFT code. The learned potential PET-MAD searched for the face's reconstruction and the film's placing, and DFT relaxed the lowest that it found, with the ceramic's lower half held and the film's outer layers rigid. There is no dipole correction. Each material's crystal and surface energy, and an insulator's band edges, were calculated once beforehand, and aren't among this design's timed runs.", "check_against_measurements": {"summary": "This method failed its check. On 45 pairs that would react, changes in the work of adhesion were 1.3 J/m² from those of liquid drops, mostly read at second hand, where 0.45 was allowed and predicting none gives 0.94. Under half of the large changes had the right sign. The drops' works were divided by 0.78, for temperature. A real drop lies on the products of its reaction, while this film lies on the unreacted crystal. The angle was not scored, and the height and any barrier are unchecked.", "properties": {}}, "warnings": ["This face's ending names its highest atoms, or an ionic crystal's highest cation, which needn't make up its whole outer plane.", "The pair was screened for reactions by a potential with no spin, which can miss this metal's."], "work_of_adhesion_J_per_m2": 3.6, "work_to_part_J_per_m2": 3.6, "work_to_part_before_sides_relax_J_per_m2": 4.07, "work_to_part_by_PET_MAD_J_per_m2": 3.48, "given_back_as_sides_relax_J_per_m2": {"film": 0.23, "ceramic": 0.24}, "contact_angle_degrees": 63, "metal_surface_energy_J_per_m2": 2.47, "ceramic_surface_energy_mean_of_both_faces_J_per_m2": 2.55, "first_layer_above_highest_ceramic_atom_angstrom": 1.96, "first_layer_to_nearest_ceramic_atom": {"Ni–Ru": {"least_angstrom": 2.29, "mean_angstrom": 2.51, "film_atoms": 19, "film_atoms_near_the_least": 15, "near_means_within_angstrom": 0.35}, "Ni–Si": {"least_angstrom": 2.48, "mean_angstrom": 2.77, "film_atoms": 19, "film_atoms_near_the_least": 12, "near_means_within_angstrom": 0.35}}, "in_the_top_angstrom_of_a_cell_of_the_bare_face": "1 Ru and 1 Si", "area_angstrom2": 102.5, "film_principal_strains": [0.0184, 0.0184], "angle_as_laid_between_film_shortest_in_plane_bond_and_face_shortest_repeat_degrees": 17.5, "k_mesh": [3, 3, 1], "crystals": ["RuSi is indexed in Pm-3m, with a = 2.908 Å, as DFT relaxed it. It started from the Materials Project's entry mp-381, which PET-MAD relaxed first."], "structure_relaxed_by_PET_MAD": {"cell_angstrom": [[-10.282, 3.562, 0.0], [2.056, -10.685, 0.0], [0.0, 0.0, 26.24]], "elements": ["Ru", "Ru", "Ru", "Ru", "Ru", "Ru", "Ru", "Si", "Si", "Si", "Si", "Si", "Si", "Si", "Ru", "Ru", "Ru", "Ru", "Ru", "Ru", "Ru", "Si", "Si", "Si", "Si", "Si", "Si", "Si", "Ru", "Ru", "Ru", "Ru", "Ru", "Ru", "Ru", "Si", "Si", "Si", "Si", "Si", "Si", "Si", "Ru", "Ru", "Ru", "Ru", "Ru", "Ru", "Ru", "Si", "Si", "Si", "Si", "Si", "Si", "Si", "Ru", "Ru", "Ru", "Ru", "Ru", "Ru", "Ru", "Si", "Si", "Si", "Si", "Si", "Si", "Si", "Ni", "Ni", "Ni", "Ni", "Ni", "Ni", "Ni", "Ni", "Ni", "Ni", "Ni", "Ni", "Ni", "Ni", "Ni", "Ni", "Ni", "Ni", "Ni", "Ni", "Ni", "Ni", "Ni", "Ni", "Ni", "Ni", "Ni", "Ni", "Ni", "Ni", "Ni", "Ni", "Ni", "Ni", "Ni", "Ni", "Ni", "Ni", "Ni", "Ni", "Ni", "Ni", "Ni", "Ni", "Ni", "Ni", "Ni", "Ni", "Ni", "Ni", "Ni", "Ni", "Ni", "Ni", "Ni", "Ni", "Ni", "Ni", "Ni", "Ni", "Ni", "Ni", "Ni", "Ni", "Ni", "Ni", "Ni", "Ni", "Ni", "Ni", "Ni", "Ni", "Ni", "Ni", "Ni", "Ni"], "positions_angstrom": [[0.075, -9.353, 12.824], [-2.22, -5.955, 12.826], [-4.108, -2.312, 12.828], [-6.109, -5.981, 12.827], [-8.286, -2.407, 12.827], [-0.003, -2.381, 12.808], [-6.072, 1.045, 12.825], [-4.144, -7.284, 12.319], [-6.17, -3.567, 12.812], [-8.229, -0.026, 12.52], [-0.117, -7.02, 12.32], [-2.082, -3.553, 12.503], [-3.959, 0.045, 12.329], [0.025, 0.007, 12.515], [-2.056, -8.314, 11.238], [-4.135, -4.701, 11.194], [-6.202, -1.233, 11.195], [-8.17, -4.758, 11.196], [-0.048, -4.76, 11.206], [-2.041, -1.144, 11.205], [-8.197, 2.333, 11.207], [0.048, -9.493, 10.44], [-2.086, -5.9, 10.443], [-4.134, -2.373, 10.45], [-6.159, -5.922, 10.45], [-8.216, -2.394, 10.449], [-0.0, -2.376, 10.44], [-6.189, 1.14, 10.441], [-4.106, -7.125, 9.582], [-6.169, -3.563, 9.507], [-8.243, -0.014, 9.557], [-0.004, -7.132, 9.58], [-2.059, -3.541, 9.559], [-4.117, 0.007, 9.579], [0.02, -0.009, 9.558], [-2.056, -8.311, 8.771], [-4.113, -4.749, 8.771], [-6.169, -1.187, 8.771], [-8.225, -4.749, 8.771], [0.0, -4.749, 8.771], [-2.056, -1.187, 8.771], [-8.225, 2.374, 8.771], [0.0, -9.498, 7.965], [-2.056, -5.936, 7.965], [-4.113, -2.374, 7.965], [-6.169, -5.936, 7.965], [-8.225, -2.374, 7.965], [0.0, -2.374, 7.965], [-6.169, 1.187, 7.965], [-4.112, -7.124, 7.002], [-6.169, -3.562, 7.002], [-8.225, -0.0, 7.002], [0.0, -7.124, 7.002], [-2.056, -3.562, 7.002], [-4.112, -0.0, 7.002], [-10.282, 3.562, 7.002], [-2.056, -8.311, 6.351], [-4.112, -4.749, 6.351], [-6.169, -1.188, 6.351], [-8.225, -4.749, 6.351], [0.0, -4.749, 6.351], [-2.056, -1.188, 6.351], [-8.225, 2.374, 6.351], [0.0, -9.498, 5.5], [-2.056, -5.936, 5.5], [-4.112, -2.375, 5.5], [-6.169, -5.936, 5.5], [-8.225, -2.375, 5.5], [0.0, -2.375, 5.5], [-6.169, 1.187, 5.5], [-4.992, -11.473, 14.607], [-4.471, -8.992, 14.99], [-6.801, -9.836, 14.8], [-9.233, -10.592, 14.793], [-6.324, -7.427, 14.803], [-8.666, -8.102, 14.8], [-0.703, -12.46, 14.806], [-5.709, -4.881, 14.909], [-8.146, -5.719, 14.607], [-10.561, -6.51, 14.986], [-2.575, -10.82, 14.644], [-5.276, -2.518, 14.905], [-7.541, -3.324, 14.905], [-9.925, -3.956, 14.642], [-2.062, -8.322, 14.365], [-9.44, -1.518, 14.807], [-11.722, -2.345, 14.994], [-3.966, -6.63, 14.641], [-3.33, -4.205, 14.605], [-3.598, -11.789, 16.752], [-2.98, -9.397, 16.734], [-5.424, -10.151, 16.791], [-7.812, -10.886, 16.784], [-4.896, -7.644, 16.807], [-7.254, -8.457, 16.784], [-9.634, -9.191, 16.784], [-4.296, -5.264, 16.753], [-6.747, -6.004, 16.765], [-9.086, -6.757, 16.791], [-1.236, -11.114, 16.806], [-3.789, -2.852, 16.764], [-6.177, -3.575, 16.857], [-8.58, -4.358, 16.752], [-10.961, -5.019, 16.732], [-7.997, -1.869, 16.765], [-10.342, -2.65, 16.809], [-2.536, -6.998, 16.733], [-12.249, -0.94, 16.791], [-2.171, -12.138, 18.738], [-1.63, -9.701, 18.738], [-4.011, -10.451, 18.738], [-6.392, -11.2, 18.738], [-3.47, -8.014, 18.738], [-5.851, -8.764, 18.738], [-8.232, -9.513, 18.738], [-2.929, -5.577, 18.738], [-5.31, -6.327, 18.738], [-7.691, -7.076, 18.738], [-10.072, -7.826, 18.738], [-2.388, -3.14, 18.738], [-4.769, -3.89, 18.738], [-7.15, -4.639, 18.738], [-9.531, -5.389, 18.738], [-6.609, -2.202, 18.738], [-8.99, -2.952, 18.738], [-11.371, -3.702, 18.738], [-10.83, -1.265, 18.738], [-4.985, -11.513, 20.74], [-4.444, -9.076, 20.74], [-6.825, -9.826, 20.74], [-9.206, -10.576, 20.74], [-6.284, -7.389, 20.74], [-8.665, -8.139, 20.74], [-0.764, -12.45, 20.74], [-5.743, -4.952, 20.74], [-8.124, -5.702, 20.74], [-10.505, -6.452, 20.74], [-2.604, -10.763, 20.74], [-5.202, -2.515, 20.74], [-7.583, -3.265, 20.74], [-9.964, -4.015, 20.74], [-2.063, -8.326, 20.74], [-9.423, -1.578, 20.74], [-11.804, -2.327, 20.74], [-3.903, -6.639, 20.74], [-3.362, -4.202, 20.74]]}, "structure_relaxed_by_DFT": {"cell_angstrom": [[-10.282, 3.562, 0.0], [2.056, -10.685, 0.0], [0.0, 0.0, 26.24]], "elements": ["Ru", "Ru", "Ru", "Ru", "Ru", "Ru", "Ru", "Si", "Si", "Si", "Si", "Si", "Si", "Si", "Ru", "Ru", "Ru", "Ru", "Ru", "Ru", "Ru", "Si", "Si", "Si", "Si", "Si", "Si", "Si", "Ru", "Ru", "Ru", "Ru", "Ru", "Ru", "Ru", "Si", "Si", "Si", "Si", "Si", "Si", "Si", "Ru", "Ru", "Ru", "Ru", "Ru", "Ru", "Ru", "Si", "Si", "Si", "Si", "Si", "Si", "Si", "Ru", "Ru", "Ru", "Ru", "Ru", "Ru", "Ru", "Si", "Si", "Si", "Si", "Si", "Si", "Si", "Ni", "Ni", "Ni", "Ni", "Ni", "Ni", "Ni", "Ni", "Ni", "Ni", "Ni", "Ni", "Ni", "Ni", "Ni", "Ni", "Ni", "Ni", "Ni", "Ni", "Ni", "Ni", "Ni", "Ni", "Ni", "Ni", "Ni", "Ni", "Ni", "Ni", "Ni", "Ni", "Ni", "Ni", "Ni", "Ni", "Ni", "Ni", "Ni", "Ni", "Ni", "Ni", "Ni", "Ni", "Ni", "Ni", "Ni", "Ni", "Ni", "Ni", "Ni", "Ni", "Ni", "Ni", "Ni", "Ni", "Ni", "Ni", "Ni", "Ni", "Ni", "Ni", "Ni", "Ni", "Ni", "Ni", "Ni", "Ni", "Ni", "Ni", "Ni", "Ni", "Ni", "Ni", "Ni", "Ni"], "positions_angstrom": [[0.043, -9.362, 12.813], [-2.194, -5.971, 12.813], [-4.104, -2.322, 12.815], [-6.127, -5.976, 12.814], [-8.277, -2.395, 12.814], [-0.001, -2.378, 12.8], [-6.067, 1.083, 12.813], [-4.143, -7.238, 12.24], [-6.169, -3.565, 12.754], [-8.217, -0.011, 12.483], [-0.084, -7.039, 12.244], [-2.072, -3.564, 12.473], [-3.992, 0.03, 12.25], [0.006, 0.008, 12.481], [-2.056, -8.312, 11.197], [-4.13, -4.704, 11.185], [-6.202, -1.225, 11.186], [-8.177, -4.759, 11.184], [-0.041, -4.757, 11.182], [-2.041, -1.149, 11.183], [-8.2, 2.338, 11.184], [0.05, -9.498, 10.424], [-2.081, -5.894, 10.425], [-4.134, -2.372, 10.433], [-6.158, -5.921, 10.432], [-8.216, -2.394, 10.432], [-0.0, -2.376, 10.423], [-6.194, 1.142, 10.425], [-4.106, -7.119, 9.58], [-6.169, -3.562, 9.489], [-8.242, -0.013, 9.545], [0.001, -7.134, 9.578], [-2.059, -3.542, 9.548], [-4.122, 0.004, 9.578], [0.019, -0.008, 9.547], [-2.056, -8.311, 8.771], [-4.113, -4.749, 8.771], [-6.169, -1.187, 8.771], [-8.225, -4.749, 8.771], [0.0, -4.749, 8.771], [-2.056, -1.187, 8.771], [-8.225, 2.374, 8.771], [0.0, -9.498, 7.965], [-2.056, -5.936, 7.965], [-4.113, -2.374, 7.965], [-6.169, -5.936, 7.965], [-8.225, -2.374, 7.965], [0.0, -2.374, 7.965], [-6.169, 1.187, 7.965], [-4.112, -7.124, 7.002], [-6.169, -3.562, 7.002], [-8.225, -0.0, 7.002], [0.0, -7.124, 7.002], [-2.056, -3.562, 7.002], [-4.112, -0.0, 7.002], [-10.282, 3.562, 7.002], [-2.056, -8.311, 6.351], [-4.112, -4.749, 6.351], [-6.169, -1.188, 6.351], [-8.225, -4.749, 6.351], [0.0, -4.749, 6.351], [-2.056, -1.188, 6.351], [-8.225, 2.374, 6.351], [0.0, -9.498, 5.5], [-2.056, -5.936, 5.5], [-4.112, -2.375, 5.5], [-6.169, -5.936, 5.5], [-8.225, -2.375, 5.5], [0.0, -2.375, 5.5], [-6.169, 1.187, 5.5], [-4.996, -11.46, 14.622], [-4.482, -9.008, 14.974], [-6.806, -9.83, 14.803], [-9.222, -10.583, 14.799], [-6.316, -7.41, 14.81], [-8.665, -8.113, 14.803], [-0.723, -12.461, 14.814], [-5.722, -4.883, 14.89], [-8.154, -5.731, 14.623], [-10.54, -6.512, 14.97], [-2.572, -10.81, 14.639], [-5.264, -2.527, 14.887], [-7.534, -3.308, 14.887], [-9.931, -3.957, 14.639], [-2.061, -8.322, 14.515], [-9.427, -1.532, 14.812], [-11.729, -2.324, 14.975], [-3.96, -6.634, 14.636], [-3.315, -4.206, 14.62], [-3.59, -11.796, 16.746], [-2.994, -9.392, 16.743], [-5.416, -10.152, 16.798], [-7.808, -10.879, 16.788], [-4.89, -7.649, 16.806], [-7.257, -8.457, 16.788], [-9.629, -9.193, 16.789], [-4.306, -5.263, 16.747], [-6.735, -6.005, 16.772], [-9.084, -6.75, 16.798], [-1.232, -11.106, 16.806], [-3.79, -2.843, 16.772], [-6.175, -3.573, 16.853], [-8.572, -4.347, 16.747], [-10.953, -5.032, 16.741], [-8.001, -1.873, 16.772], [-10.348, -2.649, 16.807], [-2.523, -6.983, 16.742], [-12.252, -0.942, 16.797], [-2.171, -12.135, 18.749], [-1.629, -9.698, 18.749], [-4.011, -10.448, 18.749], [-6.392, -11.198, 18.749], [-3.469, -8.011, 18.749], [-5.85, -8.761, 18.749], [-8.231, -9.511, 18.749], [-2.928, -5.574, 18.749], [-5.309, -6.324, 18.749], [-7.69, -7.074, 18.749], [-10.071, -7.824, 18.749], [-2.387, -3.137, 18.749], [-4.768, -3.887, 18.749], [-7.149, -4.637, 18.749], [-9.53, -5.387, 18.749], [-6.608, -2.2, 18.749], [-8.989, -2.95, 18.749], [-11.37, -3.7, 18.749], [-10.829, -1.263, 18.749], [-4.984, -11.51, 20.751], [-4.443, -9.073, 20.751], [-6.824, -9.823, 20.751], [-9.205, -10.573, 20.751], [-6.283, -7.386, 20.751], [-8.664, -8.136, 20.751], [-0.764, -12.448, 20.751], [-5.742, -4.949, 20.751], [-8.123, -5.699, 20.751], [-10.504, -6.449, 20.751], [-2.604, -10.76, 20.751], [-5.201, -2.512, 20.751], [-7.582, -3.262, 20.751], [-9.963, -4.012, 20.751], [-2.062, -8.324, 20.751], [-9.422, -1.575, 20.751], [-11.803, -2.325, 20.751], [-3.902, -6.636, 20.751], [-3.361, -4.199, 20.751]]}, "notes_on_the_results": {"warnings": ["By PET-MAD's energies of known phases, these two would react, by 0.16 eV an atom. This is their contact before any new phase has grown."]}, "run_times": ["search of a film's placings with PET-MAD (146 atoms): 116 s on 16 vCPUs (AMD EPYC).", "r²SCAN+rVV10 relaxation of a slab (146 atoms): 646 s on 60 vCPUs (Intel Xeon).", "r²SCAN+rVV10 relaxation of a slab, 4 runs (70 to 76 atoms): 85 to 1,115 s each on 16 vCPUs (Intel Xeon)."]}